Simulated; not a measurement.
{"formula": "Na2W2O7", "space_group": "Cmc2_1", "property": "band gap", "method": {"name": "HSE06, without phonons or spin–orbit coupling, but for the values that name the coupling", "program": "dft", "known_error": "In our tests on 25 oxides of early transition metals to which it gave 2 to 4 eV, HSE06 missed the measured gap, mostly an edge of absorption, by 0.4 eV on average, and was usually too wide."}, "notes": ["HSE06's band edges were sought on its k-mesh, at points where the ground state's bands lie at or near their edges, and where its own levels pointed to a narrower gap. So a place that symmetry doesn't fix is usually taken from those bands, and is only rough.", "The change that spin–orbit coupling makes to the gap is from HSE06 made self-consistent with it.", "Coordinates of k are in the reciprocal axes of the conventional cell.", "The remaining notes are on the crystal's structure and ground state.", "A real form can lie above another if it is made at high pressure or temperature. DFT can also misrank two forms, as r²SCAN puts rutile above anatase, and hcp Co above bcc."], "values": {"band_gap_eV": 3.59, "gap_type": "indirect", "valence_top_at": "near k = (0.5, 0, 0.14)", "conduction_bottom_at": "Γ", "least_direct_gap_eV": 3.85, "least_direct_gap_at": "Γ", "band_gap_with_spin_orbit_eV": 3.53, "least_direct_gap_with_spin_orbit_eV": 3.8}, "structure": {"cell": {"a": 3.797, "b": 26.664, "c": 5.458}, "sites": [["Na", "4a", 0, 0.0505, 0], ["Na", "4a", 0, 0.2149, 0.4523], ["W", "4a", 0, 0.3405, 0.478], ["W", "4a", 0, 0.4447, 1.0033], ["O", "4a", 0, 0.0476, 0.526], ["O", "4a", 0, 0.147, 1.0024], ["O", "4a", 0, 0.29, 0.6891], ["O", "4a", 0, 0.3064, 0.206], ["O", "4a", 0, 0.3915, 0.809], ["O", "4a", 0, 0.4101, 0.3057], ["O", "4a", 0, 0.4911, 0.7428]], "relaxed_in": "r²SCAN", "starting_structure": "a calculated one from the Materials Project"}, "ground_state": {"method": "r²SCAN", "program": "dft", "energy_above_hull_meV_per_atom": 9, "band_gap_eV": 2.65, "band_gap_with_spin_orbit_eV": 2.59, "magnetic_order": "none"}, "notes_on_the_results": {"notes": ["The remaining notes are on the crystal's structure and ground state.", "The crystal lies 9 meV per atom above another structure of this formula, a measured one (COD 2106575) in space group Cmce."]}, "run_times": {"this_property": ["HSE06 single point with band energies, 2 runs (22 atoms): 24 s (15 k-points, bands at 1 k-point) and 64 s (60 k-points, bands at 5 k-points) on 16 vCPUs (AMD EPYC).", "HSE06+SOC single point with band energies (22 atoms, 15 k-points, bands at 1 k-point): 89 s on 32 vCPUs (AMD EPYC).", "Together these used 71 vCPU-minutes."]}}